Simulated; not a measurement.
{"material": "amorphous Ti₀.₉Zr₀.₁O₁.₇₁N₀.₁₉ on SiGe", "family": "amorphous insulators on silicon, germanium and other cubic channels", "design": {"channel": "SiGe", "host": "Ti", "guest": "Zr", "share": 0.1, "nitrogen": 0.1}, "what": "one periodic stack of amorphous Ti₀.₉Zr₀.₁O₁.₇₁N₀.₁₉ and SiGe(001), with two interfaces", "formula": "Ti38Zr4Ge44N10O85Si44", "method": "A stack is periodic, with two abrupt interfaces on SiGe(001), and has no native oxide, interlayer, hydrogen or fixed charge. The insulator has just enough extra anions to take the electrons of the faces' cut bonds. The channel is an unstrained, ordered cell of eight atoms, and not a random alloy. The insulator was melted and quenched between the faces by the learned potential PET-MAD, with every mass set to 25 u, under restraints that keep the channel whole, its back bonds free of anions, the anions apart and the film unpolarised. Then r²SCAN relaxed it for up to about eight steps at one k-point, with the channel's inner planes held, and lined up the two sides by the potentials at their atoms. The insulator's edges are medians over 6 cells of the glass alone, which PET-MAD quenched and r²SCAN relaxed. They are from PBE0 with 1/ε∞ of exact exchange, in one snapshot of PET-MAD's zero-point and 300 K vibrations. The channel's edges are HSE06's at r²SCAN's lattice, with the valence edge raised as spin–orbit coupling raises r²SCAN's. The code is our DFT code, but for the channel's lattice and spin–orbit shift and the glass's ε∞, which are VASP's.", "check_against_measurements": {"summary": "This method failed its check, against internal photoemission from one group on 12 channels and photoemission from seven groups on silicon. Between channels, a change in the insulator's conduction edge over the channel's valence edge was 0.68 eV off (root mean square), where 0.5 was allowed and predicting no change gives 0.70. A change of insulator was 0.69 eV off for electrons, against 0.64, and 0.87 for holes, against 0.92. Without silica, both were about twice as far off as predicting no change. Against internal photoemission, the conduction edges of insulators other than silica lay 0.5 eV too low on silicon, on average, and 0.5 eV too high on germanium. Barriers for holes were 0.7 eV too high on average, and Al₂O₃'s and HfO₂'s on silicon 0.9 to 2.3 eV too high. Nine of the alloy channels weren't compared, SiGe among them. The channel's gap, which the barrier for electrons subtracts, is unchecked, as are the density, the permittivity and the bonds.", "properties": {}}, "caveats": ["The potential feels no long-range field, and it sets where the ions near the interface end up, and so the interface's dipole. Melting eight pairs again in r²SCAN moved their mean barriers by up to 0.7 eV, and the standard errors leave that out.", "A stack has a gap if r²SCAN gives it over 0.3 eV at its one k-point. The others are averaged in, and the mean is unsound if they are the majority.", "By our own rule, a cell is partly crystallised if its cations' strongest Bragg peak is over half a perfect crystal's. Glassy ones have 0.15 to 0.4 of it, and some lie between.", "The hybrid's gaps of these glasses can miss those of real films by about 2 eV either way. Silica's is 9.9 eV against a measured 8.9 (Afanas'ev and Stesmans, 2000)."], "this_stack": {"electron_barrier_ev": 0.586, "hole_barrier_ev": 2.613, "r2scan_gap_at_one_k_point_ev": 0.381}, "mean_of_all_stacks": {"electron_barrier_ev": 0.428, "hole_barrier_ev": 2.77, "percent_with_a_gap": 80.0}, "partly_crystallised": false, "strongest_bragg_peak_of_the_cations": 0.21, "mean_atom_of_the_channel_faces": {"bonds_to_insulator_anions": 1.938, "bonds_to_insulator_cations": 0.0, "bonds_along_the_face": 0.0, "share_with_under_four_bonds": 0.125}, "largest_force_left_ev_angstrom": 0.178, "quench_ps": 14.4, "structure_from_learned_potential": {"lattice_angstrom": [[11.106, 0.0, 0.0], [0.0, 11.106, 0.0], [0.0, 0.0, 30.884]], "sites_fractional": [["Si", 0.0176, 0.0245, 0.4541], ["Ge", 0.2168, 0.2254, 0.4436], ["Si", 0.9709, 0.4766, 0.4458], ["Ge", 0.2626, 0.7696, 0.4518], ["Si", 0.4728, 0.985, 0.4513], ["Ge", 0.7595, 0.2651, 0.4513], ["Si", 0.5237, 0.5214, 0.4579], ["Ge", 0.74, 0.7372, 0.453], ["Si", 0.1115, 0.3739, 0.4015], ["Ge", 0.372, 0.1182, 0.4027], ["Si", 0.1203, 0.8839, 0.4064], ["Ge", 0.3837, 0.6241, 0.4084], ["Si", 0.6128, 0.3775, 0.4083], ["Ge", 0.8795, 0.1246, 0.4061], ["Si", 0.6182, 0.8768, 0.4083], ["Ge", 0.875, 0.6268, 0.4037], ["Si", 0.9976, 0.2465, 0.3582], ["Ge", 0.2449, 0.9973, 0.3583], ["Si", 0.0038, 0.7522, 0.3613], ["Ge", 0.2482, 0.502, 0.3619], ["Si", 0.4998, 0.2494, 0.3615], ["Ge", 0.7458, 0.9997, 0.3623], ["Si", 0.5043, 0.75, 0.3611], ["Ge", 0.742, 0.4987, 0.3609], ["Si", 0.1223, 0.125, 0.3147], ["Ge", 0.3778, 0.375, 0.3147], ["Si", 0.1223, 0.625, 0.3147], ["Ge", 0.3778, 0.875, 0.3147], ["Si", 0.6223, 0.125, 0.3147], ["Ge", 0.8778, 0.375, 0.3147], ["Si", 0.6223, 0.625, 0.3147], ["Ge", 0.8778, 0.875, 0.3147], ["Si", 0.0027, 0.0, 0.2697], ["Ge", 0.2472, 0.25, 0.2697], ["Si", 0.0027, 0.5, 0.2697], ["Ge", 0.2472, 0.75, 0.2697], ["Si", 0.5027, 0.0, 0.2697], ["Ge", 0.7472, 0.25, 0.2697], ["Si", 0.5027, 0.5, 0.2697], ["Ge", 0.7472, 0.75, 0.2697], ["Si", 0.1223, 0.375, 0.2248], ["Ge", 0.3778, 0.125, 0.2248], ["Si", 0.1223, 0.875, 0.2248], ["Ge", 0.3778, 0.625, 0.2248], ["Si", 0.6223, 0.375, 0.2248], ["Ge", 0.8778, 0.125, 0.2248], ["Si", 0.6223, 0.875, 0.2248], ["Ge", 0.8778, 0.625, 0.2248], ["Si", 0.0027, 0.25, 0.1798], ["Ge", 0.2472, 0.0, 0.1798], ["Si", 0.0027, 0.75, 0.1798], ["Ge", 0.2472, 0.5, 0.1798], ["Si", 0.5027, 0.25, 0.1798], ["Ge", 0.7472, 0.0, 0.1798], ["Si", 0.5027, 0.75, 0.1798], ["Ge", 0.7472, 0.5, 0.1798], ["Si", 0.1223, 0.125, 0.1349], ["Ge", 0.3778, 0.375, 0.1349], ["Si", 0.1223, 0.625, 0.1349], ["Ge", 0.3778, 0.875, 0.1349], ["Si", 0.6223, 0.125, 0.1349], ["Ge", 0.8778, 0.375, 0.1349], ["Si", 0.6223, 0.625, 0.1349], ["Ge", 0.8778, 0.875, 0.1349], ["Si", 0.0095, 0.997, 0.0881], ["Ge", 0.251, 0.2456, 0.0892], ["Si", 0.0011, 0.5022, 0.0931], ["Ge", 0.256, 0.7456, 0.0893], ["Si", 0.5046, 0.9985, 0.0899], ["Ge", 0.7484, 0.2488, 0.0867], ["Si", 0.5075, 0.4982, 0.0868], ["Ge", 0.7459, 0.7513, 0.0892], ["Si", 0.1183, 0.3764, 0.0507], ["Ge", 0.378, 0.118, 0.0432], ["Si", 0.1378, 0.8731, 0.044], ["Ge", 0.3988, 0.6377, 0.0412], ["Si", 0.6142, 0.3659, 0.0381], ["Ge", 0.8945, 0.1296, 0.0425], ["Si", 0.6113, 0.8651, 0.0445], ["Ge", 0.8867, 0.6293, 0.0477], ["Si", 0.9913, 0.2877, 0.9975], ["Ge", 0.2628, 0.9915, 0.991], ["Si", 0.0372, 0.723, 0.0026], ["Ge", 0.2385, 0.5128, 0.0091], ["Si", 0.5193, 0.2019, 0.9909], ["Ge", 0.7401, 0.0074, 0.0066], ["Si", 0.4543, 0.7673, 0.9767], ["Ge", 0.775, 0.4856, 0.0037], ["Ti", 0.608, 0.5792, 0.6992], ["Ti", 0.997, 0.3055, 0.8417], ["Ti", 0.7345, 0.2178, 0.8438], ["O", 0.827, 0.7277, 0.5903], ["Ti", 0.9776, 0.6944, 0.6127], ["O", 0.0155, 0.0308, 0.551], ["O", 0.8509, 0.9878, 0.719], ["O", 0.3336, 0.6243, 0.7429], ["O", 0.4717, 0.0286, 0.5809], ["O", 0.8074, 0.9658, 0.9563], ["N", 0.4583, 0.5507, 0.8267], ["O", 0.6426, 0.2303, 0.5783], ["Ti", 0.2644, 0.4778, 0.7409], ["Ti", 0.9063, 0.8837, 0.9228], ["Ti", 0.3434, 0.1318, 0.6038], ["Ti", 0.16, 0.0586, 0.8795], ["Ti", 0.0084, 0.3372, 0.7312], ["O", 0.4145, 0.4598, 0.5924], ["O", 0.9318, 0.9415, 0.4839], ["O", 0.1314, 0.2331, 0.7502], ["Zr", 0.4897, 0.7104, 0.79], ["O", 0.1942, 0.5082, 0.8042], ["Ti", 0.8889, 0.6245, 0.7148], ["N", 0.5989, 0.9734, 0.7543], ["Ti", 0.5855, 0.4767, 0.8577], ["O", 0.252, 0.8302, 0.6962], ["O", 0.9893, 0.668, 0.6696], ["O", 0.3354, 0.3797, 0.6928], ["Ti", 0.3685, 0.2076, 0.7001], ["O", 0.3288, 0.9909, 0.8889], ["O", 0.3028, 0.0635, 0.7408], ["O", 0.5296, 0.0192, 0.8322], ["O", 0.7706, 0.4766, 0.5447], ["O", 0.9308, 0.2608, 0.5475], ["Ti", 0.9415, 0.9141, 0.7604], ["Ti", 0.1988, 0.9767, 0.7013], ["O", 0.5281, 0.06, 0.4907], ["O", 0.5314, 0.7349, 0.7246], ["O", 0.0383, 0.832, 0.5887], ["O", 0.6419, 0.1243, 0.9889], ["O", 0.4567, 0.7663, 0.8611], ["O", 0.4653, 0.3322, 0.8574], ["O", 0.4034, 0.8993, 0.9874], ["Ti", 0.7775, 0.3273, 0.676], ["O", 0.9331, 0.3489, 0.7875], ["O", 0.9524, 0.7607, 0.7495], ["O", 0.6524, 0.7763, 0.8064], ["O", 0.0351, 0.5646, 0.585], ["O", 0.996, 0.6546, 0.8464], ["Ti", 0.4567, 0.421, 0.6484], ["O", 0.88, 0.3749, 0.9849], ["O", 0.3185, 0.314, 0.4753], ["O", 0.0304, 0.985, 0.9036], ["O", 0.7226, 0.9947, 0.549], ["Ti", 0.0868, 0.9952, 0.6046], ["Ti", 0.8897, 0.0756, 0.6695], ["O", 0.6303, 0.1714, 0.8823], ["N", 0.0965, 0.1741, 0.8372], ["O", 0.2365, 0.7169, 0.8615], ["O", 0.0382, 0.538, 0.4868], ["O", 0.3599, 0.7, 0.9439], ["N", 0.504, 0.1731, 0.7344], ["O", 0.3462, 0.3656, 0.7738], ["O", 0.8912, 0.0123, 0.6172], ["O", 0.7578, 0.5689, 0.9548], ["Ti", 0.1818, 0.1133, 0.7887], ["O", 0.6196, 0.4212, 0.669], ["N", 0.4684, 0.4855, 0.5073], ["O", 0.2784, 0.4925, 0.8838], ["O", 0.2542, 0.9511, 0.5991], ["O", 0.7489, 0.6634, 0.6899], ["Ti", 0.0709, 0.1886, 0.5397], ["Ti", 0.3377, 0.3724, 0.5286], ["O", 0.871, 0.3805, 0.4619], ["O", 0.6174, 0.5206, 0.7541], ["O", 0.0919, 0.9887, 0.7534], ["Ti", 0.6679, 0.1272, 0.7334], ["O", 0.7299, 0.1488, 0.6754], ["O", 0.3784, 0.7499, 0.5549], ["O", 0.5893, 0.65, 0.5681], ["N", 0.109, 0.1348, 0.4777], ["O", 0.2572, 0.2165, 0.8975], ["N", 0.5391, 0.5508, 0.9089], ["Ti", 0.7623, 0.433, 0.7674], ["O", 0.1582, 0.3425, 0.5374], ["O", 0.815, 0.3477, 0.6203], ["O", 0.3404, 0.137, 0.8155], ["O", 0.6989, 0.3705, 0.8238], ["O", 0.5868, 0.7625, 0.9542], ["O", 0.8496, 0.8981, 0.811], ["O", 0.4606, 0.2043, 0.9437], ["Ti", 0.3176, 0.863, 0.8479], ["O", 0.0739, 0.2688, 0.9547], ["O", 0.1771, 0.9587, 0.8314], ["Ti", 0.6758, 0.6585, 0.9178], ["Zr", 0.8733, 0.8996, 0.5459], ["O", 0.7411, 0.1138, 0.7967], ["Ti", 0.1368, 0.5781, 0.8523], ["O", 0.4349, 0.2352, 0.6437], ["Ti", 0.3961, 0.7276, 0.691], ["O", 0.2862, 0.0913, 0.6649], ["O", 0.1072, 0.4649, 0.7214], ["Ti", 0.3981, 0.8744, 0.5911], ["N", 0.4536, 0.582, 0.6681], ["Ti", 0.7401, 0.6385, 0.5486], ["Ti", 0.6682, 0.9524, 0.8058], ["O", 0.2719, 0.4168, 0.9645], ["Ti", 0.7787, 0.3203, 0.562], ["O", 0.8009, 0.7827, 0.8921], ["Ti", 0.4404, 0.5919, 0.5549], ["O", 0.3724, 0.8862, 0.4651], ["O", 0.8759, 0.2418, 0.8717], ["O", 0.7156, 0.59, 0.859], ["O", 0.3701, 0.2337, 0.559], ["O", 0.836, 0.5847, 0.778], ["Ti", 0.3492, 0.4222, 0.8285], ["O", 0.0709, 0.4198, 0.8785], ["O", 0.7194, 0.2894, 0.7393], ["O", 0.634, 0.6161, 0.4669], ["N", 0.7916, 0.7568, 0.5083], ["O", 0.126, 0.6148, 0.9869], ["O", 0.7143, 0.227, 0.5046], ["Zr", 0.8313, 0.7094, 0.8266], ["Ti", 0.1886, 0.349, 0.9208], ["Ti", 0.4474, 0.0448, 0.775], ["O", 0.1614, 0.1522, 0.5921], ["O", 0.9418, 0.2355, 0.6873], ["O", 0.9803, 0.7816, 0.9592], ["Ti", 0.6106, 0.1068, 0.542], ["N", 0.8603, 0.4491, 0.7118], ["O", 0.44, 0.82, 0.6428], ["O", 0.0635, 0.0063, 0.6662], ["Zr", 0.4445, 0.1523, 0.8794], ["Ti", 0.1101, 0.5007, 0.5383], ["O", 0.3793, 0.8626, 0.791], ["O", 0.2624, 0.5437, 0.5371], ["Ti", 0.3931, 0.6298, 0.8915]]}, "structure_after_r2scan": {"lattice_angstrom": [[11.106, 0.0, 0.0], [0.0, 11.106, 0.0], [0.0, 0.0, 30.884]], "sites_fractional": [["Si", 0.0211, 0.0246, 0.4568], ["Ge", 0.2171, 0.2277, 0.4435], ["Si", 0.9749, 0.4786, 0.445], ["Ge", 0.2823, 0.7859, 0.4356], ["Si", 0.4782, 0.99, 0.4489], ["Ge", 0.7643, 0.2696, 0.4495], ["Si", 0.531, 0.5192, 0.4567], ["Ge", 0.7389, 0.742, 0.4535], ["Si", 0.112, 0.3728, 0.4014], ["Ge", 0.3721, 0.1235, 0.4026], ["Si", 0.115, 0.8876, 0.4057], ["Ge", 0.3879, 0.615, 0.4069], ["Si", 0.6171, 0.3766, 0.4075], ["Ge", 0.8811, 0.1222, 0.4082], ["Si", 0.6209, 0.878, 0.4079], ["Ge", 0.876, 0.6316, 0.4053], ["Si", 0.9966, 0.2452, 0.3584], ["Ge", 0.2476, 0.9991, 0.3577], ["Si", 0.0025, 0.7516, 0.3604], ["Ge", 0.2465, 0.4992, 0.3607], ["Si", 0.5011, 0.2514, 0.3605], ["Ge", 0.748, 0.0005, 0.3617], ["Si", 0.5057, 0.752, 0.3605], ["Ge", 0.7452, 0.5011, 0.3609], ["Si", 0.1223, 0.125, 0.3147], ["Ge", 0.3778, 0.375, 0.3147], ["Si", 0.1223, 0.625, 0.3147], ["Ge", 0.3778, 0.875, 0.3147], ["Si", 0.6223, 0.125, 0.3147], ["Ge", 0.8778, 0.375, 0.3147], ["Si", 0.6223, 0.625, 0.3147], ["Ge", 0.8778, 0.875, 0.3147], ["Si", 0.0027, 0.0, 0.2697], ["Ge", 0.2472, 0.25, 0.2697], ["Si", 0.0027, 0.5, 0.2697], ["Ge", 0.2472, 0.75, 0.2697], ["Si", 0.5027, 0.0, 0.2697], ["Ge", 0.7472, 0.25, 0.2697], ["Si", 0.5027, 0.5, 0.2697], ["Ge", 0.7472, 0.75, 0.2697], ["Si", 0.1223, 0.375, 0.2248], ["Ge", 0.3778, 0.125, 0.2248], ["Si", 0.1223, 0.875, 0.2248], ["Ge", 0.3778, 0.625, 0.2248], ["Si", 0.6223, 0.375, 0.2248], ["Ge", 0.8778, 0.125, 0.2248], ["Si", 0.6223, 0.875, 0.2248], ["Ge", 0.8778, 0.625, 0.2248], ["Si", 0.0027, 0.25, 0.1798], ["Ge", 0.2472, 0.0, 0.1798], ["Si", 0.0027, 0.75, 0.1798], ["Ge", 0.2472, 0.5, 0.1798], ["Si", 0.5027, 0.25, 0.1798], ["Ge", 0.7472, 0.0, 0.1798], ["Si", 0.5027, 0.75, 0.1798], ["Ge", 0.7472, 0.5, 0.1798], ["Si", 0.1223, 0.125, 0.1349], ["Ge", 0.3778, 0.375, 0.1349], ["Si", 0.1223, 0.625, 0.1349], ["Ge", 0.3778, 0.875, 0.1349], ["Si", 0.6223, 0.125, 0.1349], ["Ge", 0.8778, 0.375, 0.1349], ["Si", 0.6223, 0.625, 0.1349], ["Ge", 0.8778, 0.875, 0.1349], ["Si", 0.007, 0.9983, 0.0885], ["Ge", 0.2476, 0.2489, 0.09], ["Si", 0.9988, 0.5035, 0.0928], ["Ge", 0.2561, 0.7434, 0.0896], ["Si", 0.5004, 0.0011, 0.0901], ["Ge", 0.7477, 0.2489, 0.0865], ["Si", 0.5066, 0.4972, 0.0867], ["Ge", 0.745, 0.7496, 0.0896], ["Si", 0.1152, 0.3767, 0.0504], ["Ge", 0.3803, 0.1304, 0.0438], ["Si", 0.1311, 0.8684, 0.0458], ["Ge", 0.3932, 0.6302, 0.0405], ["Si", 0.6141, 0.3667, 0.0373], ["Ge", 0.8925, 0.1286, 0.0417], ["Si", 0.6156, 0.8743, 0.0463], ["Ge", 0.8821, 0.6287, 0.0463], ["Si", 0.9888, 0.2866, 0.9987], ["Ge", 0.2777, 0.9769, 0.0014], ["Si", 0.0321, 0.7232, 0.0028], ["Ge", 0.2308, 0.5121, 0.0087], ["Si", 0.5179, 0.2089, 0.9904], ["Ge", 0.7369, 0.0125, 0.0055], ["Si", 0.4527, 0.7546, 0.9785], ["Ge", 0.7728, 0.483, 0.0034], ["Ti", 0.6009, 0.5802, 0.6973], ["Ti", 0.9872, 0.3054, 0.8396], ["Ti", 0.7242, 0.2187, 0.8412], ["O", 0.8382, 0.7261, 0.5894], ["Ti", 0.9883, 0.6966, 0.6122], ["O", 0.0086, 0.0462, 0.5591], ["O", 0.843, 0.9819, 0.7173], ["O", 0.3262, 0.6259, 0.7418], ["O", 0.4897, 0.0276, 0.5806], ["O", 0.8002, 0.9658, 0.9548], ["N", 0.4493, 0.5507, 0.8254], ["O", 0.6469, 0.2375, 0.5768], ["Ti", 0.2575, 0.4767, 0.7387], ["Ti", 0.8995, 0.882, 0.9225], ["Ti", 0.3566, 0.1298, 0.5995], ["Ti", 0.1497, 0.0585, 0.8769], ["Ti", 0.0, 0.3334, 0.7288], ["O", 0.4114, 0.4564, 0.5893], ["O", 0.9502, 0.9397, 0.49], ["O", 0.1177, 0.2293, 0.7489], ["Zr", 0.478, 0.7105, 0.7874], ["O", 0.1843, 0.5123, 0.802], ["Ti", 0.8815, 0.6232, 0.7132], ["N", 0.5899, 0.9711, 0.7522], ["Ti", 0.5745, 0.476, 0.8568], ["O", 0.2444, 0.8332, 0.6919], ["O", 0.9853, 0.6643, 0.6686], ["O", 0.3307, 0.3745, 0.6913], ["Ti", 0.3637, 0.2038, 0.6967], ["O", 0.3168, 0.9901, 0.8878], ["O", 0.2942, 0.0661, 0.7384], ["O", 0.5209, 0.0191, 0.8303], ["O", 0.7798, 0.4823, 0.5415], ["O", 0.9368, 0.272, 0.546], ["Ti", 0.9348, 0.9105, 0.7588], ["Ti", 0.1917, 0.9791, 0.6988], ["O", 0.5295, 0.0627, 0.4893], ["O", 0.5224, 0.7358, 0.7215], ["O", 0.048, 0.8373, 0.5894], ["O", 0.6354, 0.1241, 0.9868], ["O", 0.4451, 0.766, 0.8585], ["O", 0.4521, 0.3335, 0.8564], ["O", 0.417, 0.8926, 0.9922], ["Ti", 0.7759, 0.3239, 0.6735], ["O", 0.9226, 0.3482, 0.7855], ["O", 0.9487, 0.7582, 0.7477], ["O", 0.6403, 0.7756, 0.8049], ["O", 0.0517, 0.5695, 0.5846], ["O", 0.9835, 0.6497, 0.845], ["Ti", 0.452, 0.4207, 0.6463], ["O", 0.8773, 0.3719, 0.9851], ["O", 0.3204, 0.3189, 0.4737], ["O", 0.0237, 0.9835, 0.9026], ["O", 0.73, 0.0077, 0.544], ["Ti", 0.1119, 0.9959, 0.6021], ["Ti", 0.874, 0.0623, 0.6659], ["O", 0.6189, 0.1758, 0.88], ["N", 0.087, 0.1739, 0.835], ["O", 0.2244, 0.7193, 0.8595], ["O", 0.0437, 0.5388, 0.4862], ["O", 0.3561, 0.7066, 0.9426], ["N", 0.495, 0.1713, 0.7329], ["O", 0.3334, 0.3653, 0.7729], ["O", 0.8523, 0.9807, 0.6194], ["O", 0.7551, 0.5584, 0.9523], ["Ti", 0.173, 0.1099, 0.787], ["O", 0.6118, 0.425, 0.6664], ["N", 0.4791, 0.4821, 0.5064], ["O", 0.2689, 0.4963, 0.882], ["O", 0.272, 0.9512, 0.5902], ["O", 0.742, 0.6655, 0.6891], ["Ti", 0.0761, 0.1949, 0.5397], ["Ti", 0.348, 0.3711, 0.527], ["O", 0.874, 0.3844, 0.4611], ["O", 0.607, 0.5213, 0.7515], ["O", 0.084, 0.9868, 0.75], ["Ti", 0.6595, 0.1282, 0.7311], ["O", 0.7203, 0.1464, 0.6735], ["O", 0.398, 0.7519, 0.549], ["O", 0.5958, 0.6407, 0.5719], ["N", 0.1127, 0.1366, 0.4797], ["O", 0.2485, 0.2156, 0.8964], ["N", 0.5287, 0.5512, 0.9079], ["Ti", 0.7546, 0.4328, 0.7651], ["O", 0.1695, 0.3452, 0.5393], ["O", 0.8129, 0.3518, 0.6188], ["O", 0.3302, 0.134, 0.8143], ["O", 0.6875, 0.3712, 0.8216], ["O", 0.5866, 0.7497, 0.9572], ["O", 0.8404, 0.8949, 0.8088], ["O", 0.454, 0.2082, 0.9436], ["Ti", 0.3077, 0.8633, 0.8463], ["O", 0.0678, 0.2655, 0.9547], ["O", 0.1664, 0.9594, 0.8288], ["Ti", 0.6735, 0.6537, 0.9177], ["Zr", 0.8722, 0.9033, 0.5499], ["O", 0.7316, 0.1134, 0.7944], ["Ti", 0.1273, 0.5785, 0.8506], ["O", 0.4334, 0.235, 0.6411], ["Ti", 0.3877, 0.7258, 0.6884], ["O", 0.2877, 0.0825, 0.661], ["O", 0.1025, 0.4591, 0.7185], ["Ti", 0.4163, 0.8723, 0.5869], ["N", 0.4417, 0.5799, 0.666], ["Ti", 0.7447, 0.6413, 0.5491], ["Ti", 0.6586, 0.9514, 0.8037], ["O", 0.263, 0.4206, 0.9622], ["Ti", 0.7818, 0.3258, 0.5589], ["O", 0.7941, 0.7801, 0.8919], ["Ti", 0.4483, 0.5903, 0.5533], ["O", 0.373, 0.8914, 0.4634], ["O", 0.8661, 0.2404, 0.8692], ["O", 0.7065, 0.588, 0.8584], ["O", 0.3897, 0.2283, 0.5542], ["O", 0.8236, 0.5858, 0.7761], ["Ti", 0.3385, 0.4245, 0.8273], ["O", 0.064, 0.4168, 0.8765], ["O", 0.7094, 0.2895, 0.737], ["O", 0.6349, 0.6187, 0.4657], ["N", 0.7826, 0.7653, 0.5096], ["O", 0.1227, 0.6179, 0.9864], ["O", 0.7162, 0.2365, 0.5032], ["Zr", 0.8197, 0.708, 0.8258], ["Ti", 0.1786, 0.3479, 0.9203], ["Ti", 0.4383, 0.044, 0.7738], ["O", 0.1816, 0.1537, 0.5882], ["O", 0.93, 0.2328, 0.6858], ["O", 0.9739, 0.7823, 0.9594], ["Ti", 0.6139, 0.1157, 0.5398], ["N", 0.8525, 0.4484, 0.7104], ["O", 0.4377, 0.8144, 0.6394], ["O", 0.0597, 0.0122, 0.6596], ["Zr", 0.434, 0.1541, 0.8795], ["Ti", 0.121, 0.5035, 0.5368], ["O", 0.3694, 0.8639, 0.7887], ["O", 0.2711, 0.5496, 0.5321], ["Ti", 0.3841, 0.6311, 0.8903]]}, "definitions": "The barrier for holes is the channel's valence edge less the insulator's, and that for electrons is the insulator's conduction edge less the channel's. By our own rule, the glass's valence edge passes over one filled level for every 20 anions, which in oxides usually puts it 0.2 to 0.7 eV under the highest, and with nitrogen can put it further. Its conduction edge passes over up to as many empty levels that are spread over fewer than ten atoms.", "run_times": ["r²SCAN and HSE06 on the channel's crystal in our DFT code (8 atoms): 40 s on 16 vCPUs (AMD EPYC).", "melt, quench and vibrations of the glass with PET-MAD, 6 runs (105 atoms): 2,670 to 7,384 s each on 4 vCPUs (AMD EPYC).", "r²SCAN relaxation of the glass in our DFT code, 6 runs (105 atoms): 166 to 829 s each on 16 vCPUs (AMD EPYC, Intel Xeon).", "levels of the glass in our DFT code, once with HSE06 and twice with dielectric-dependent PBE0, 6 runs (105 atoms): 437 to 533 s each on 16 vCPUs (AMD EPYC, Intel Xeon).", "melt and quench of the insulator on the channel with PET-MAD, 10 runs (225 atoms): 914 to 1,251 s each on 16 vCPUs (AMD EPYC, Intel Xeon).", "r²SCAN relaxation of the stack in our DFT code, 10 runs (225 atoms): 225 to 494 s each on 16 vCPUs (AMD EPYC, Intel Xeon)."]}